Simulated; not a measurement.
{"formula": "Ga5Al3", "space_group": "C2/m", "property": "electric field gradients and quadrupole couplings", "method": {"name": "r²SCAN", "program": "dft", "known_error": "In our tests on 74 crystals, 83 quadrupole couplings of various elements lay typically 10% from the measured ones, and within 25% four times in five, though small ones can be far off."}, "notes": ["The gradients are for atoms at rest. Vzz is the tensor's principal value of largest size. A coupling is the size of eQVzz/h, for the isotope's tabulated quadrupole moment Q (Stone, IAEA, INDC(NDS)-0833, 2021). A site's number counts its element's sites in the structure's order."], "caution": "Some of these results are doubtful; see the notes after them.", "values": {"sites": {"Ga1": {"Vzz_1e21_V_per_m2": 1.51, "asymmetry": 0.12, "isotope": "69Ga", "quadrupole_coupling_size_MHz": 6.25, "highest_NQR_line_MHz": 3.13}, "Ga2": {"Vzz_1e21_V_per_m2": -2.22, "asymmetry": 0.35, "isotope": "69Ga", "quadrupole_coupling_size_MHz": 9.19, "highest_NQR_line_MHz": 4.69}, "Ga3": {"Vzz_1e21_V_per_m2": -2.27, "asymmetry": 0.37, "isotope": "69Ga", "quadrupole_coupling_size_MHz": 9.4, "highest_NQR_line_MHz": 4.81}, "Al1": {"Vzz_1e21_V_per_m2": 0.35, "asymmetry": 0.37, "Vzz_axis": "at 45° to its shortest bond (to Ga)", "isotope": "27Al", "quadrupole_coupling_size_MHz": 1.25, "highest_NQR_line_MHz": 0.367}, "Al2": {"Vzz_1e21_V_per_m2": -0.06, "asymmetry": 0.42, "Vzz_axis": "at 39° to its shortest bond (to Ga)", "isotope": "27Al", "quadrupole_coupling_size_MHz": 0.201, "highest_NQR_line_MHz": 0.058}}}, "structure": {"cell": {"a": 8.904, "b": 4.14, "c": 8.241, "beta": 117.44}, "sites": [["Ga", "2a", 0, 0, 0], ["Ga", "4i", 0.2476, 0, 0.8706], ["Ga", "4i", 0.2522, 0, 0.3795], ["Al", "2c", 0, 0, 0.5], ["Al", "4i", 0.4984, 0, 0.2489]], "relaxed_in": "r²SCAN", "starting_structure": "a calculated one from the Alexandria database"}, "ground_state": {"method": "r²SCAN", "program": "dft", "energy_above_hull_meV_per_atom": 112, "magnetic_order": "none"}, "notes_on_the_results": {"notes": ["At Al1, a coarser mesh of k-points changes the gradient by 5%.", "At Al2, a coarser mesh of k-points changes the gradient by 32%.", "By Löwdin's projections, Al1's p orbital along the axis of Vzz holds 0.60 electrons, and the two across it 0.63 each on average; Al2's p orbital along the axis of Vzz holds 0.61 electrons, and the two across it 0.61 each on average. These counts move charge from anions to cations, so they compare only between sites with like neighbours, and to about 0.03 electron. In our tests an imbalance of under 0.2 electron followed the gradient poorly.", "At Ga1, Ga2 and Ga3, a coarser mesh of k-points may change the gradient by up to a quarter, or by 0.04 × 10²¹ V/m² where it is small.", "The remaining notes are on the crystal's structure and ground state.", "The crystal's relaxation began in space group P-1 with 8 atoms in the primitive cell, and ended within 0.03 Å of the higher symmetry of space group C2/m."]}, "run_times": {"this_property": ["r²SCAN single point with electric field gradients, 2 runs (8 atoms): 21 s (1,470 k-points) and 39 s (3,060 k-points) on 16 vCPUs (AMD EPYC).", "r²SCAN single point (8 atoms, 720 k-points): 16 s on 16 vCPUs (AMD EPYC).", "Together these used 20 vCPU-minutes."]}}